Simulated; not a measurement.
{"material": "amorphous Si₆₁Mg₂₃B₁₆ oxynitride with 47% N", "nominal_atomic_percent": {"B": 6.76, "Mg": 9.71, "N": 27.16, "O": 30.62, "Si": 25.76}, "how_its_cells_were_made": "The learned potential PET-MAD-S 1.6 cooled 6 melts of about 98 atoms (starting temperature 3600 to 4300 K) at 100 to 120 K/ps, with its pressure corrected to DFT's, to 45% of their starting temperature, and then to 300 K in a few ps. VASP, in r²SCAN+rVV10 without spin, then relaxed each glass's atoms and volume at 0 K. Springs kept the hot anions from pairing. So fast a quench leaves more disorder than a real glass has, and the composition may really crystallise or unmix.", "cell": "Number 4 of 6. One cell's values scatter about the glass's.", "atoms_in_the_cell": {"B": 7, "Mg": 9, "N": 27, "O": 29, "Si": 25}, "structure": {"method": "A learned potential's quench, last relaxed in r²SCAN+rVV10 by our DFT code.", "cubic_cell_side_angstrom": 10.244, "positions_angstrom": {"B": [[3.62, 6.96, 9.42], [5.58, 6.21, 7.93], [0.89, 9.52, 5.67], [3.97, 4.09, 2.15], [5.94, 3.19, 0.5], [6.16, 3.85, 6.84], [7.94, 5.46, 7.71]], "Mg": [[6.53, 2.64, 4.18], [1.54, 8.29, 9.94], [7.14, 7.03, 5.9], [6.77, 9.06, 8.42], [4.28, 8.67, 7.29], [3.01, 2.87, 0.31], [5.2, 0.56, 1.17], [1.42, 2.95, 3.34], [4.4, 5.32, 5.15]], "N": [[1.18, 9.83, 8.79], [3.26, 7.44, 5.91], [2.89, 6.65, 0.48], [8.77, 2.48, 2.09], [6.5, 1.91, 0.36], [8.75, 9.29, 8.47], [4.71, 8.79, 1.5], [8.72, 5.33, 1.29], [0.23, 3.49, 7.37], [4.27, 5.99, 8.5], [0.86, 5.93, 5.28], [8.83, 3.2, 9.67], [1.81, 2.49, 5.27], [0.65, 8.43, 6.54], [2.51, 4.0, 1.9], [6.53, 5.18, 7.5], [8.95, 0.39, 0.74], [10.23, 0.44, 6.27], [9.12, 10.24, 3.67], [1.56, 5.9, 7.64], [9.23, 7.23, 3.28], [3.07, 0.89, 0.26], [0.89, 6.24, 2.13], [4.46, 1.62, 5.54], [4.58, 4.71, 3.22], [7.07, 8.57, 0.14], [7.18, 1.12, 5.6]], "O": [[3.49, 4.09, 6.59], [5.66, 1.23, 3.1], [6.5, 4.38, 0.11], [8.86, 5.56, 6.67], [5.99, 3.95, 5.53], [9.77, 7.96, 0.49], [7.09, 8.76, 2.81], [8.41, 5.77, 8.94], [4.69, 3.34, 1.14], [0.9, 1.19, 2.22], [9.93, 4.45, 3.56], [8.09, 8.57, 5.36], [6.21, 6.51, 1.86], [9.39, 2.35, 5.0], [7.23, 4.37, 3.23], [3.19, 0.9, 2.99], [3.08, 7.48, 3.26], [2.79, 1.54, 7.67], [2.03, 9.05, 1.55], [1.02, 2.11, 9.6], [0.75, 4.73, 10.12], [1.83, 9.48, 4.68], [2.81, 3.85, 9.05], [5.48, 10.23, 7.53], [4.45, 9.42, 4.53], [6.0, 2.68, 7.53], [5.97, 7.49, 7.54], [6.0, 6.43, 4.52], [3.46, 8.23, 9.03]], "Si": [[8.73, 0.79, 5.18], [9.49, 0.92, 2.28], [3.02, 4.93, 7.97], [1.68, 7.06, 6.37], [0.23, 3.44, 9.18], [2.08, 0.93, 9.06], [6.03, 5.57, 3.16], [0.38, 2.26, 6.08], [6.26, 8.13, 1.55], [3.13, 2.4, 6.29], [8.69, 4.12, 2.53], [8.63, 9.13, 10.16], [8.18, 1.94, 0.46], [0.26, 5.11, 6.73], [3.17, 8.44, 4.56], [10.19, 9.54, 7.71], [9.59, 6.78, 1.62], [2.3, 0.43, 1.7], [5.86, 1.27, 6.61], [8.07, 4.69, 10.11], [8.36, 8.65, 3.79], [1.82, 5.31, 1.05], [4.47, 0.74, 4.04], [3.32, 7.94, 1.7], [0.21, 6.05, 3.72]]}}, "density": {"method": "The volume that VASP's r²SCAN+rVV10 gave after the learned potential's quench.", "known_error": "It was 4% from the measured density (root mean square) in 45 oxide glasses and dense films.", "g_per_cm3": 2.84}, "thermal_conductivity": {"method": "Calculated by the harmonic theory of Allen and Feldman, in r²SCAN+rVV10 without spin, by our plane-wave PAW DFT code. That relaxed the cell's atoms again at its volume, to 0.003 eV/Å, and found its force constants by perturbation theory, at 500 eV and Γ. They were interpolated to 4×4×4 wavevectors, with the long-ranged forces of the Born charges. A mode's diffusivity sums its couplings to the others by the heat flux, and we gave that sum's delta function a Gaussian's standard deviation of 1.7 meV, which is four spacings of the lower half of the modes. The modes have Bose–Einstein statistics, and the structure is frozen at every temperature. Anharmonicity, the long free paths of sound waves, any electrons' heat and a film's interfaces are left out.", "known_error": "It usually reads low, and it failed its check on films. For about 55 bulk oxide glasses at room temperature, it gave a median 0.8 of the measured value, and 0.65 to 1.1 for eight in ten. About a quarter of those were measured as diffusivities, which we multiplied by our own heat capacities. For 19 oxide and nitride films the median was 0.8 too, but that range was 0.5 to 1.6, and it predicted the changes between one laboratory's films no better than assuming none. In–Zn and In–Ga–Zn oxides read 0.45 to 0.75, and no oxide of Hf or Zr could be checked. Other temperatures are nearly unchecked, and the cold values can be much lower still, as Si₃N₄'s was at 100 K.", "cautions": ["Some of these results are doubtful; see the notes after them."], "at_300_k_w_per_m_k": 1.17, "along_x_y_and_z_at_300_k_w_per_m_k": [1.19, 1.22, 1.11], "by_temperature_w_per_m_k": {"100 K": 0.487, "150 K": 0.74, "200 K": 0.929, "250 K": 1.07, "300 K": 1.17, "400 K": 1.31, "500 K": 1.4, "600 K": 1.45}, "notes_on_the_results": {"cautions": ["In this cell, halving or doubling the Gaussian changes the value at 100 K by 11%."]}}, "dielectric_response": {"method": "Perturbation theory in r²SCAN+rVV10 by our DFT code, on a shifted 2×2×2 mesh, with the ions' part from the harmonic modes at Γ. One soft mode can dominate that part in a cell.", "known_error": "These weren't themselves checked against measurements. In 356 oxide cells both constants were a median 2% above those of a method in VASP, whose static constant erred by about 25% against measured oxides. That one was 1.6 to 1.8 times too high for five of nine films with much La or Zr, and only 0.4 to 0.6 of the four highest measured constants, those of Nb₂O₅, SrTa₂O₆, LaLuO₃ and a bismuth borate.", "electronic_dielectric_constant": 3.25, "static_dielectric_constant": 8.35, "mean_born_charges_e": {"B": 2.09, "Mg": 2.1, "N": -2.21, "O": -1.87, "Si": 3.22}}, "run_times": ["r²SCAN+rVV10 relaxation, perturbation theory with a field and Allen–Feldman sums in our DFT code (97 atoms): 361 s on 16 vCPUs (AMD EPYC)."]}